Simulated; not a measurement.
{"formula": "Zr6RhGa2", "space_group": "P-62m", "property": "optical response and colour of a metal", "method": {"name": "r²SCAN", "program": "dft", "known_error": "In our tests on 21 metals, its reflectance near 633 nm missed the measured one by 4 percentage points in the median, but by 19 to 28 in copper, TiN and AuAl₂, and in an earlier test by 38 in VN."}, "notes": ["The spectrum is that of independent particles, without local fields or spin–orbit coupling. The free electrons' damping isn't calculated, but taken as 0.1 eV. The transitions between bands are smeared by 0.1 eV, and their lifetimes, which would smooth peaks and dips, are left out.", "A reflectance is a flat surface's at normal incidence, and the colour is that of its mirror reflection in daylight. They and ε are means over polarisations. The film is free-standing and has that mean ε, and the sunlight is AM1.5G. The sphere is far smaller than the wavelength, and a value for a range is a mean over photon energy. The dip is the lowest clear local minimum from 390 to 750 nm, and its place is only rough.", "The lowest plasmon is taken as the first energy at which ε₁ rises through zero with an ε₂ under 2, or under 5 if that zero is sharp. The strongest peak of energy loss can lie far higher. Over 8 eV ε₁ often grazes zero, so the plasmon can be many eV wide, and another zero could have counted. Its energy hasn't been tested against measurement."], "values": {"unscreened_plasma_energy_of_free_electrons_eV": 3.84, "least_unscreened_plasma_energy_over_polarisations_eV": 2.54, "polarisation_of_plasmon_and_onset": "along c", "lowest_plasmon_eV": 15.96, "interband_onset_eV": null, "reflectance_percent": {"450 nm": 57, "550 nm": 53, "633 nm": 54, "650 nm": 54}, "permittivity_at_633_nm": {"ε1": 2.2, "ε2": 22}, "dip_in_reflectance": {"wavelength_nm": 530, "reflectance_percent": 53}, "interband_ε2": {"0.5 eV": 65, "0.75 eV": 38, "1 eV": 29, "1.25 eV": 20, "1.5 eV": 22, "2 eV": 21, "3 eV": 14, "5 eV": 10}, "colour_CIELAB": {"L*": 78, "a*": 0, "b*": -1, "C*": 1}, "sunlight_absorbed_by_an_opaque_piece_percent": 42, "daylight_through_a_10_nm_film_percent": 21, "width_of_hyperbolic_range_eV": 0.0, "absorption_of_a_small_sphere_in_water_um2_per_um3": {"400 to 700 nm": 14, "700 to 1350 nm": 5.5}, "mean_interband_ε2_from_800_to_2500_nm": 32}, "structure": {"cell": {"a": 7.906, "c": 3.383}, "sites": [["Zr", "3f", 0.4056, 0, 0], ["Zr", "3g", 0.7402, 0, 0.5], ["Rh", "1a", 0, 0, 0], ["Ga", "2d", "1/3", "2/3", 0.5]], "relaxed_in": "r²SCAN", "starting_structure": "a calculated one from the Alexandria database"}, "ground_state": {"method": "r²SCAN", "program": "dft", "energy_above_hull_meV_per_atom": 12, "magnetic_order": "none"}, "notes_on_the_results": {"notes": ["The free electrons' plasma energy is 3.84 eV (2.5 across c and 5.6 along c). The plasmon is given for light polarised along c, where the crystal conducts best. That polarisation's ε₁ first rises through zero at 1.59 eV, but with an ε₂ of 21 that is too damped to count as a plasmon. The lowest zero that is sharp, or has little loss, is the plasmon at 15.96 eV.", "For light polarised along c, the ε₂ of the transitions between bands is already over 1 at 0.3 eV, the lowest energy that is looked at, so no onset is given. A clear window, in which it stays under 1 just above the plasmon, is looked for only where the plasmon lies under 5 eV.", "At 633 nm, by axis, ε is 4.2 + 22i across c and −1.8 + 22i along c. Depending on the polarisation, it reflects 52% across c and 57% along c, a contrast of 5 points.", "The absorption of a small sphere of it in water has no strong, clear peak between 0.5 and 5 eV, but rises to 54 μm² per μm³ by 5 eV. The sphere's plasmon needs ε₁ near −3.5 and a small ε₂.", "From 1.72 eV to 2.62 eV, ε₁ is negative for one polarisation and positive for another, and that is the widest of several such stretches. But to count as hyperbolic it has to be larger in size than ε₂ in both, and no such range is 0.05 eV wide. Within that stretch it comes nearest at 2.36 eV, where ε is 3.5 + 20i across c and −3.5 + 20i along c."]}, "run_times": {"this_property": ["r²SCAN single point with independent-particle optics (9 atoms, 468 k-points, 88 empty bands, k·p interpolation between the k-points): 25 min on 4 vCPUs (AMD EPYC)."]}}